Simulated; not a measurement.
{"formula": "CoMnSe4", "space_group": "P2/m", "property": "orbital make-up of the electronic states", "method": {"name": "r²SCAN+rVV10, with Löwdin's projections of the states", "program": "our DFT code", "known_error": "In our tests on 61 crystals, our DFT code and VASP agreed within 0.05 eV on a centre and 1 point on a share nine times in ten, but another choice of orbitals often changes a share by 10 to 60% of itself, and typically moves a centre by 0.1 eV, or by 0.3 for an early metal's d and 0.7 for a metal's p."}, "notes": ["Our DFT code projects the states on free atoms' orbitals, made orthogonal by Löwdin's method, and our own script averages over energy, so counts and shares are approximate.", "A shell's centre is the mean energy of the middle 80% of its filled states, over all its element's atoms, and its marks are the means around their 10% and 90% points. Its count includes its share of the bonds, so a formally empty shell has one too.", "Energies are from the Fermi level, and states are counted down to −12 eV, or −17 for Se 4p. A shell may have gaps between its marks, so its centre is a mean and needn't be a level. Weight in a distant band can pull a mark far out, and the centre too.", "Densities of states are of both spins, and are converged to about 5%, except beside narrow peaks and in dips. Those at the Fermi level are averaged over about 0.1 eV, so beside a steep edge they take in its tail.", "The rest of the states lies in shells that aren't named, such as most elements' outer s, or in no orbital, as between the atoms. Most metals' empty p shells aren't projected on, so their neighbours' counts and shares take in part of that weight.", "These states are calculated without spin–orbit coupling, which would split Se 4p.", "The remaining notes are on the crystal's structure and ground state.", "Without a U, r²SCAN+rVV10 can turn an insulating sulfide or selenide with moments into a metal, as r²SCAN did GaV₄S₈ in our tests, though most such metals had no gap in HSE06 either.", "r²SCAN+rVV10 can give a metal moments that are too large, or that the real one lacks, and can choose the wrong order."], "structure": {"cell": {"a": 5.436, "b": 3.507, "c": 6.058, "beta": 90.32}, "sites": [["Co", "1a", 0, 0, 0], ["Mn", "1f", 0, 0.5, 0.5], ["Se", "2m", 0.2491, 0, 0.3247], ["Se", "2n", 0.2383, 0.5, 0.846]], "relaxed_in": "r²SCAN+rVV10", "starting_structure": "a calculated one from the Alexandria database"}, "values": {"filled_shells": {"Co 3d": {"electrons_per_atom": 7.7, "centre_eV": -1.72, "lower_mark_eV": -3.7, "upper_mark_eV": -0.5}, "Mn 3d": {"electrons_per_atom": 5.4, "centre_eV": -3.31, "lower_mark_eV": -4.8, "upper_mark_eV": -1.6}, "Se 4p": {"electrons_per_atom": 4.4, "centre_eV": -3.25, "lower_mark_eV": -5.5, "upper_mark_eV": -0.9}}, "states_at_the_fermi_level_per_eV_per_atom": 0.42, "mean_states_per_eV_per_atom_in_ranges_from_the_fermi_level": {"−1.5 to 0 eV": 0.9, "−0.3 to 0 eV": 0.53, "0 to 0.3 eV": 0.35, "0 to 1.5 eV": 0.44}, "shares_at_the_fermi_level_percent": {"Se 4p": 68, "Co 3d": 24, "Mn 3d": 5, "the rest": 3}, "states_at_the_fermi_level_per_eV_per_atom_of_its_element": {"Co 3d": 0.6, "Mn 3d": 0.14, "Se 4p": 0.43}}, "ground_state": {"method": "r²SCAN+rVV10", "program": "our DFT code", "energy_above_hull_meV_per_atom": 45, "magnetic_order": "ferromagnetic"}, "notes_on_the_results": {"notes": ["Within 1.5 eV of the Fermi level the density of states, per eV and atom and averaged over about 0.1 eV, is highest (1.49) at −1.10 eV. It stays above half of that from −1.48 to −0.63 eV. Within 1.5 eV of the Fermi level it is lowest (0.16) at +0.50 eV."]}, "run_times": {"this_property": ["Our DFT code, r²SCAN+rVV10 single point with density of states (6 atoms, 420 k-points, 2,508-point k-mesh for the density of states, spin-polarised): 64 s on 16 vCPUs (AMD EPYC)."]}}